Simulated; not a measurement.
{"formula": "Sc4OsHg3", "space_group": "P4/mmm", "property": "orbital make-up of the electronic states", "method": {"name": "r²SCAN, with Löwdin's projections of the states", "program": "our DFT code", "known_error": "In our tests on 61 crystals, our DFT code and VASP agreed within 0.05 eV on a centre and 1 point on a share nine times in ten, but another choice of orbitals often changes a share by 10 to 60% of itself, and typically moves a centre by 0.1 eV, or by 0.3 for an early metal's d and 0.7 for a metal's p."}, "notes": ["Our DFT code projects the states on free atoms' orbitals, made orthogonal by Löwdin's method, and our own script averages over energy, so counts and shares are approximate.", "A shell's centre is the mean energy of the middle 80% of its filled states, over all its element's atoms, and its marks are the means around their 10% and 90% points. Its count includes its share of the bonds, so a formally empty shell has one too.", "Energies are from the Fermi level, and states are counted down to −12 eV, or −17 for Sc 3d and Hg 5d. A shell may have gaps between its marks, so its centre is a mean and needn't be a level. Weight in a distant band can pull a mark far out, and the centre too.", "Densities of states are of both spins, and are converged to about 5%, except beside narrow peaks and in dips. Those at the Fermi level are averaged over about 0.1 eV, so beside a steep edge they take in its tail.", "The rest of the states lies in shells that aren't named, such as most elements' outer s, or in no orbital, as between the atoms. Most metals' empty p shells aren't projected on, so their neighbours' counts and shares take in part of that weight.", "The d shell of Sc is wide enough to take in part of the neighbours' states, so its weight in the filled states and at the Fermi level can be too high.", "These states are calculated without spin–orbit coupling, which would split Hg 5d and Os 5d."], "values": {"filled_shells": {"Sc 3d": {"electrons_per_atom": 2.0, "centre_eV": -1.88, "lower_mark_eV": -5.7, "upper_mark_eV": -0.3}, "Os 5d": {"electrons_per_atom": 7.2, "centre_eV": -2.17, "lower_mark_eV": -3.4, "upper_mark_eV": -1.1}, "Hg 5d": {"electrons_per_atom": 9.9, "centre_eV": -7.86, "lower_mark_eV": -8.3, "upper_mark_eV": -7.3}}, "states_at_the_fermi_level_per_eV_per_atom": 0.64, "mean_states_per_eV_per_atom_in_ranges_from_the_fermi_level": {"−1.5 to 0 eV": 0.66, "−0.3 to 0 eV": 0.59, "0 to 0.3 eV": 0.75, "0 to 1.5 eV": 0.74}, "shares_at_the_fermi_level_percent": {"Sc 3d": 71, "Os 5d": 3, "Hg 5d": 2, "the rest": 25}, "states_at_the_fermi_level_per_eV_per_atom_of_its_element": {"Sc 3d": 0.91, "Os 5d": 0.13, "Hg 5d": 0.032}}, "structure": {"cell": {"a": 3.326, "c": 14.505}, "sites": [["Sc", "2g", 0, 0, 0.104], ["Sc", "2g", 0, 0, 0.3678], ["Os", "1c", 0.5, 0.5, 0], ["Hg", "1d", 0.5, 0.5, 0.5], ["Hg", "2h", 0.5, 0.5, 0.2374]], "relaxed_in": "r²SCAN", "starting_structure": "a calculated one from the Alexandria database"}, "ground_state": {"method": "r²SCAN", "program": "our DFT code", "energy_above_hull_meV_per_atom": 6, "magnetic_order": "none"}, "notes_on_the_results": {"notes": ["Within 1.5 eV of the Fermi level the density of states, per eV and atom and averaged over about 0.1 eV, is highest (1.42) at the upper end of that range. Within 1.5 eV of the Fermi level it is lowest (0.44) at +0.75 eV."]}, "run_times": {"this_property": ["Our DFT code, r²SCAN single point with density of states (8 atoms, 363 k-points, 2,000-point k-mesh for the density of states): 8 s on 16 vCPUs (AMD EPYC)."]}}